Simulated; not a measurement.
{"formula": "Sc4AuSnO", "space_group": "Cmcm", "property": "relaxed structure and formation energy", "method": {"name": "r²SCAN", "program": "our DFT code", "known_error": "On alloys and other crystals with few anions or none in our tests, it missed measured formation enthalpies by 0.05 eV per atom and volumes by 1.5% on average. Its competing phases and elements may have used any of our builds. Put on one zero, their energies agreed within 0.13 meV per atom in nine of ten, but about one magnetic run in fifty ended in another state."}, "notes": ["A learned potential took the relaxation's first steps, and DFT finished it. No distortion of lower symmetry was looked for, except any that an order of spins or orbitals brings, so the crystal may be unstable against one.", "The values with spin–orbit coupling rest on a further run, with no atom moved. All the others leave it out. In our tests on six compounds, our DFT code and VASP differed by 0.01 eV per atom on average in the coupling's effect on the formation energy.", "The hull is built from a list of measured and predicted phases of these elements, in the same method. Most of those were relaxed by a learned potential and then loosely by DFT, which in a few left the potential's cell as it was.", "In our tests the cohesive energies of 22 transition metals missed by 0.4 eV per atom on average, and a compound carries its elements' errors in proportion.", "The states at the Fermi level are averaged over about 0.1 eV.", "A label such as Sc1 counts that element's sites, in the structure's order.", "Our list of phases has no other structure of this formula, so none was compared."], "structure": {"cell": {"a": 6.065, "b": 14.763, "c": 6.067}, "sites": [["Sc", "4c", 0, 0.067, 0.25], ["Sc", "4c", 0, 0.4108, 0.25], ["Sc", "8d", 0.25, 0.25, 0], ["Au", "4c", 0, 0.8813, 0.25], ["Sn", "4c", 0, 0.6076, 0.25], ["O", "4c", 0, 0.2555, 0.25]], "relaxed_in": "r²SCAN", "before_relaxation": {"source": "a calculated one from the Alexandria database", "space_group": "Cmcm", "cell": {"a": 6.099, "b": 14.819, "c": 6.103}, "sites": [["Sc", "4c", 0, 0.0686, 0.25], ["Sc", "4c", 0, 0.4111, 0.25], ["Sc", "8d", 0.25, 0.25, 0], ["Au", "4c", 0, 0.8819, 0.25], ["Sn", "4c", 0, 0.6075, 0.25], ["O", "4c", 0, 0.2534, 0.25]]}}, "values": {"formation_energy_eV_per_atom": -1.43, "energy_above_hull_meV_per_atom": 77, "cohesive_energy_eV_per_atom": 5.09, "band_gap_eV": 0.0, "states_at_fermi_level_per_eV_per_atom": 0.6, "unenhanced_sommerfeld_coefficient_mJ_per_K2_per_mol_of_atoms": 1.42, "density_g_per_cm3": 6.26, "volume_Å3_per_atom": 19.4, "magnetic_order": "none", "formation_energy_with_spin_orbit_eV_per_atom": -1.448, "band_gap_with_spin_orbit_eV": 0.0, "states_at_fermi_level_with_spin_orbit_per_eV_per_atom": 0.54, "dimensions_of_bonding": 3, "is_polar": false, "nearest_neighbours_Å": {"Sc–O": 2.15, "Sc–Au": 2.74, "Sc–Sn": 2.91}, "neighbours": {"Sc1": "3 Au (1 at 2.74 and 2 at 3.13 Å), 1 O at 2.78 Å, 2 Sn at 3.09 Å and 6 Sc (4 at 3.45 and 2 at 3.62 Å)", "Sc2": "1 O at 2.29 Å, 3 Sn (1 at 2.91 and 2 at 3.05 Å), 2 Au at 3.06 Å and 4 Sc at 3.20 Å", "Sc3": "2 O at 2.15 Å (180° apart), 2 Au at 2.89 Å, 2 Sn at 3.00 Å and 8 Sc (4 at 3.03, 2 at 3.20 and 2 at 3.45 Å)", "Au": "9 Sc at 2.74 to 3.13 Å", "Sn": "9 Sc at 2.91 to 3.09 Å", "O": "6 Sc (4 at 2.15, 1 at 2.29 and 1 at 2.78 Å) [OSc₆ octahedron, uneven bonds]"}, "lowest_mixture_of_other_formulas": [{"formula": "Sc5Sn3", "space_group": "P6_3/mcm", "share_of_atoms": 0.381, "formation_energy_eV_per_atom": -0.753, "structure_is_from": "the Materials Project"}, {"formula": "Sc3AuO", "space_group": "I4/mcm", "share_of_atoms": 0.357, "formation_energy_eV_per_atom": -1.787, "structure_is_from": "OQMD"}, {"formula": "ScAu", "space_group": "Cmcm", "share_of_atoms": 0.143, "formation_energy_eV_per_atom": -0.86, "structure_is_by_analogy": true}, {"formula": "Sc2O3", "space_group": "Ia-3", "share_of_atoms": 0.119, "formation_energy_eV_per_atom": -3.857, "structure_is_from": "the Materials Project"}], "energy_above_that_mixture_meV_per_atom": 77}, "notes_on_the_results": {"notes": ["The formation energy is relative to hcp Sc (ferromagnetic in r²SCAN, unlike the real metal; the moments lower that metal by about 40 meV per Sc atom), fcc Au, grey Sn and O₂ molecules.", "The ScAu in the mixture lies 5 meV per atom below a measured form, which is in space group Pm-3m (COD 1510291).", "Weak moments appear on a coarse mesh of k-points, but the finest leaves only a net 0.35 μB in its cell of 14 atoms, which counts as a trace."]}, "run_times": {"relaxation_and_ground_state": ["The learned potential PET-MAD, first guess at the structure, which DFT may not use (14 atoms): 17 s on 4 vCPUs (Intel Xeon).", "Our DFT code, r²SCAN single point, 7 runs (14 atoms): from 13 s (36 k-points, spin-polarised) to 33 s (120 k-points, spin-polarised, light settings) on 4 vCPUs, summing to 2.6 min.", "Our DFT code, r²SCAN single point, 4 runs (14 atoms, spin-polarised): from 14 s to 50 s (both of those: 120 k-points, light settings) on 16 vCPUs, summing to 2.2 min.", "Our DFT code, r²SCAN relaxation (14 atoms, 144 k-points, spin-polarised, 6 steps): 40 s on 16 vCPUs (Intel Xeon).", "Our DFT code, r²SCAN single point with band energies (14 atoms, 160 k-points, bands at 166 k-points): 22 s on 16 vCPUs (Intel Xeon).", "Our DFT code, r²SCAN single point with density of states (14 atoms, 72 k-points, 576-point k-mesh for the density of states): 16 s on 16 vCPUs (Intel Xeon).", "Our DFT code, r²SCAN+SOC single point with density of states (14 atoms, 72 k-points, 576-point k-mesh for the density of states): 45 s on 16 vCPUs (Intel Xeon).", "Together these used 80 vCPU-minutes."]}}